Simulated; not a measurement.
{"material": "Hf5Pd9P7", "space_group": "Amm2 (38)", "method": "Plane-wave PAW DFT in our DFT code, on a perfect, fully ordered crystal, which may really be disordered, or stable only at another pressure or temperature. The main method, r²SCAN, relaxed it at 0 K within its space group, and searched its primitive cell for a lower electronic or magnetic state. Its Fermi surface is in r²SCAN, PBEsol, LAK (the meta-GGA of Lebeda, Aschebrock and Kümmel), HSE06 and r²SCAN with spin–orbit coupling, all from that structure and any moments, with no further search. Spin–orbit coupling is left out unless it's named. The interpolated bands were cut into sheets at a row of energies, for a thermal mean at 295 K, and Chambers's formula was summed over the electrons' semiclassical orbits on them, without magnetic breakdown. Except in any section on phonons, the scattering isn't calculated. Every state is assumed to have either the same mean free path λ or the same relaxation time, whose size then cancels from the weak-field Hall coefficient. In r²SCAN with spin–orbit coupling the sheets are the program's coarser ones, since the run with the usual ones failed. The Hall tensors for assumed scattering in r²SCAN with spin–orbit coupling, at 295 K, and any bands' parts of them, come instead from further runs, in which our own code summed the weak-field limit of Chambers's formula over the sheets' triangles, with no orbits. Those sheets were cut at the usual accuracy.", "definitions": "The Hall tensor R is that of E = (R B) × J, and is negative for electrons. Its mean is a third of its trace. The Hall density is 1/|eR|, from that mean, and counts the carriers only for a single round pocket. ρλ is the resistivity times an equal path, and its mean is that of the mean conductivity. The Hall mobility is the size of the mean R over the mean resistivity, so in an anisotropic metal it mixes directions. It's left out where the anisotropy is extreme, or puts it above the mobility for every choice of axes. The ballistic conductance is per area of the named plane. x lies along a, y in the plane of a and b, and z at right angles to both.", "tests": "Our tests, as shares of a Hall tensor's largest component (or of 0.5e-10 m³/C, if that is more), for assumed scattering: in the main method, finer meshes and sheets moved about 4,000 metals' tensors at 0 K by a median 0.3%, about one in 100 by over 10%, and the worst by 56%. Our own sum over the triangles stands in for the orbits where the usual sheets failed, where ρλ differs over tenfold between directions, or where the tensors at 0 and 295 K lie very far apart. In PBEsol, VASP with BoltzTraP2 repeated 131 cells of up to 8 atoms within a median 2.5% for equal paths and 5% for equal times, though a tenth were over about 20% off, and the worst 73%. The finer settings moved the mean transverse magnetoresistance at 100 T nm by a median 0.3% of itself and up to 20%, where it's over 0.001%. HSE06's k-mesh is twice as coarse as the others', and neither it nor the phonons' meshes were tested.", "lab_check": "Our Hall coefficients missed their lab check, which was fixed beforehand for equal paths. In 15 nonmagnetic compounds at room temperature, two of them silicides and none an aluminide, the main method's differed from the measured ones by a median 59%, with one sign wrong, and 5 of 14 elements' signs were wrong too. For equal times the compounds' differed by 57%, with no sign wrong. With the phonons' own scattering they differed by 39%, with no sign wrong, in the 14 that gave a value. Most of the measurements are of films or were read off figures, and three doubtful ones were left out. Other studies of three of our worst misses, which we looked for only afterwards, differ from those used by up to tenfold and lie nearer to ours, so these figures may overstate our errors up to twofold.", "doubts": ["Some of these results are doubtful; see the notes after them."], "with_the_phonons'_scattering": "Its phonons weren't calculated, so its stability is unchecked too.", "Hall_coefficient_at_295_K_for_assumed_scattering_1e-10_m3_C": {"r²SCAN": {"equal_mean_free_paths": {"field along a": -12.4, "field along b": 5.32, "field along c": 19.4, "mean": 4.11}, "equal_relaxation_times": {"field along a": -19.9, "field along b": 0.421, "field along c": 21.8, "mean": 0.78}}, "PBEsol": {"equal_mean_free_paths": {"field along a": -23.0, "field along b": 7.13, "field along c": 23.1, "mean": 2.4}, "equal_relaxation_times": {"field along a": -23.6, "field along b": 1.36, "field along c": 23.0, "mean": 0.264}}, "LAK": {"equal_mean_free_paths": {"field along a": -6.66, "field along b": 2.86, "field along c": 21.3, "mean": 5.84}, "equal_relaxation_times": {"field along a": -15.0, "field along b": -0.599, "field along c": 24.2, "mean": 2.88}}, "HSE06": {"equal_mean_free_paths": {"field along a": -6.43, "field along b": 6.54, "field along c": 1.5, "mean": 0.535}, "equal_relaxation_times": {"field along a": -18.9, "field along b": 1.33, "field along c": 14.2, "mean": -1.14}}, "r²SCAN with spin–orbit coupling": {"equal_mean_free_paths": {"field along a": -12.0, "field along b": 5.02, "field along c": 22.9, "mean": 5.32}, "equal_relaxation_times": {"field along a": -16.8, "field along b": -1.94, "field along c": 25.4, "mean": 2.23}}}, "its_mean_for_equal_paths": {"sign": "All 5 methods with a value have it positive, though they share that assumption.", "range_across_methods_1e-10_m3_C": 5.3, "as_percent_of_their_mean_size": 150.0, "equal_times_give_the_opposite_sign_in": ["HSE06"]}, "from_that_mean": {"r²SCAN": {"sign": "as of holes", "Hall_density_1e22_per_cm3": 1.52, "Hall_density_per_atom": 0.236, "Hall_mobility_for_each_nm_of_path_cm2_V_s": 0.755}, "PBEsol": {"sign": "as of holes", "Hall_density_1e22_per_cm3": 2.6, "Hall_density_per_atom": 0.404, "Hall_mobility_for_each_nm_of_path_cm2_V_s": 0.427}, "LAK": {"sign": "as of holes", "Hall_density_1e22_per_cm3": 1.07, "Hall_density_per_atom": 0.166, "Hall_mobility_for_each_nm_of_path_cm2_V_s": 1.09}, "r²SCAN with spin–orbit coupling": {"sign": "as of holes", "Hall_density_1e22_per_cm3": 1.17, "Hall_density_per_atom": 0.182, "Hall_mobility_for_each_nm_of_path_cm2_V_s": 0.919}}, "by_band_in_r²SCAN_for_equal_paths": {"about": "The bands near the Fermi level, upwards in energy, but for those with next to no part. Two that a screw axis sticks together on a face of the zone count as one.", "bands": [{"percent_of_the_conductivity": 0.1, "part_of_the_mean_Hall_coefficient_1e-10_m3_C": 0.154}, {"percent_of_the_conductivity": 30.2, "part_of_the_mean_Hall_coefficient_1e-10_m3_C": 15.5}, {"percent_of_the_conductivity": 69.7, "part_of_the_mean_Hall_coefficient_1e-10_m3_C": -11.4}, {"percent_of_the_conductivity": 0.0, "part_of_the_mean_Hall_coefficient_1e-10_m3_C": -0.086}]}, "magnetoresistance": {"about": "The rise of the resistivity in a field, in % and to no finer than 0.001, for equal paths. It depends only on the field times the path. A mean is over fields and currents along x, y and z. These values have no lab check.", "transverse_mean": {"r²SCAN": {"100 T nm": 3.2, "1000 T nm": 72.0}, "PBEsol": {"100 T nm": 3.4, "1000 T nm": 74.0}, "LAK": {"100 T nm": 3.4, "1000 T nm": 73.0}, "HSE06": {"100 T nm": 2.7, "1000 T nm": 73.0}, "r²SCAN with spin–orbit coupling": {"100 T nm": 3.1, "1000 T nm": 69.0}}, "longitudinal_mean": {"r²SCAN": {"100 T nm": 1.2, "1000 T nm": 25.0}, "PBEsol": {"100 T nm": 1.3, "1000 T nm": 25.0}, "LAK": {"100 T nm": 1.4, "1000 T nm": 26.0}, "HSE06": {"100 T nm": 1.0, "1000 T nm": 21.0}, "r²SCAN with spin–orbit coupling": {"100 T nm": 1.2, "1000 T nm": 24.0}}, "in_r²SCAN_at_100_T_nm": {"field along x": {"current along x": 0.97, "current along y": 5.8, "current along z": 1.4}, "field along y": {"current along x": 2.4, "current along y": 1.9, "current along z": 1.2}, "field along z": {"current along x": 2.8, "current along y": 5.9, "current along z": 0.84}}}, "Fermi_surface": {"r²SCAN": {"rho_lambda_1e-16_ohm_m2": {"along a": 44.5, "along b": 98.9, "along c": 44.3, "mean": 54.4}, "mean_speed_1e5_m_s": 2.58, "ballistic_conductance_1e15_S_m2": {"(001)": 0.147, "(100)": 0.147, "(010)": 0.09, "(110)": 0.146, "(101)": 0.161, "(011)": 0.147, "(111)": 0.16}}, "PBEsol": {"rho_lambda_1e-16_ohm_m2": {"along a": 46.4, "along b": 107.0, "along c": 44.7, "mean": 56.2}, "mean_speed_1e5_m_s": 2.46, "ballistic_conductance_1e15_S_m2": {"(001)": 0.146, "(100)": 0.141, "(010)": 0.0849, "(110)": 0.14, "(101)": 0.155, "(011)": 0.145, "(111)": 0.155}}, "LAK": {"rho_lambda_1e-16_ohm_m2": {"along a": 42.6, "along b": 100.0, "along c": 43.9, "mean": 53.3}, "mean_speed_1e5_m_s": 2.6, "ballistic_conductance_1e15_S_m2": {"(001)": 0.148, "(100)": 0.152, "(010)": 0.09, "(110)": 0.151, "(101)": 0.166, "(011)": 0.147, "(111)": 0.166}}, "HSE06": {"rho_lambda_1e-16_ohm_m2": {"along a": 37.6, "along b": 93.3, "along c": 47.3, "mean": 51.4}, "mean_speed_1e5_m_s": 3.11, "ballistic_conductance_1e15_S_m2": {"(001)": 0.142, "(100)": 0.171, "(010)": 0.096, "(110)": 0.169, "(101)": 0.177, "(011)": 0.141, "(111)": 0.176}}, "r²SCAN with spin–orbit coupling": {"rho_lambda_1e-16_ohm_m2": {"along a": 48.8, "along b": 108.0, "along c": 45.4, "mean": 57.9}, "mean_speed_1e5_m_s": 2.48, "ballistic_conductance_1e15_S_m2": {"(001)": 0.142, "(100)": 0.135, "(010)": 0.083, "(110)": 0.135, "(101)": 0.15, "(011)": 0.141, "(111)": 0.149}}}, "at_0_K": {"Hall_coefficient_1e-10_m3_C": {"r²SCAN": {"equal_mean_free_paths": {"field along a": -18.0, "field along b": 3.95, "field along c": 55.7, "mean": 13.9}, "equal_relaxation_times": {"field along a": -30.3, "field along b": 0.727, "field along c": 41.4, "mean": 3.92}}, "PBEsol": {"equal_mean_free_paths": {"field along a": -43.3, "field along b": 7.97, "field along c": 60.3, "mean": 8.34}, "equal_relaxation_times": {"field along a": -37.1, "field along b": 1.9, "field along c": 41.0, "mean": 1.93}}, "LAK": {"equal_mean_free_paths": {"field along a": -3.34, "field along b": 0.256, "field along c": 39.8, "mean": 12.2}, "equal_relaxation_times": {"field along a": -20.3, "field along b": -0.539, "field along c": 40.7, "mean": 6.62}}, "HSE06": {"equal_mean_free_paths": {"field along a": 5.57, "field along b": 11.4, "field along c": -5.98, "mean": 3.66}, "equal_relaxation_times": {"field along a": -11.9, "field along b": 2.77, "field along c": 11.2, "mean": 0.709}}, "r²SCAN with spin–orbit coupling": {"equal_mean_free_paths": {"field along a": -7.83, "field along b": 6.0, "field along c": 39.1, "mean": 12.4}, "equal_relaxation_times": {"field along a": -22.8, "field along b": -1.29, "field along c": 36.8, "mean": 4.21}}}, "largest_change_of_a_component_with_finer_meshes_and_sheets_in_r²SCAN": {"equal_mean_free_paths": {"1e-10_m3_C": 0.13, "percent_of_the_largest_component": 0.2}, "equal_relaxation_times": {"1e-10_m3_C": 0.07, "percent_of_the_largest_component": 0.2}}}, "copper_calculated_likewise": {"Hall_coefficient_at_295_K_1e-10_m3_C": {"with_the_phonons'_scattering": {"r²SCAN": -0.399, "PBEsol": -0.389, "RPBE": -0.477}, "equal_mean_free_paths": {"r²SCAN": -0.357, "PBEsol": -0.358, "LAK": -0.35, "HSE06": -0.375}, "equal_relaxation_times": {"r²SCAN": -0.452, "PBEsol": -0.453, "LAK": -0.444, "HSE06": -0.472}}, "transverse_magnetoresistance_at_100_T_nm_percent": {"r²SCAN": 0.027, "PBEsol": 0.027, "LAK": 0.027, "HSE06": 0.028}}, "structure_in_r²SCAN": {"conventional_cell": {"lengths_A": [3.7699, 26.5319, 6.5205], "angles_deg": [90.0, 90.0, 90.0]}, "primitive_vectors_A": [[3.7699, 0.0, 0.0], [0.0, 13.2659, 3.2602], [0.0, -13.2659, 3.2602]], "fractional_sites": [["Hf", 0.0, 0.0002, 0.0002], ["Hf", 0.0, 0.4686, 0.2922], ["Hf", 0.0, 0.2922, 0.4686], ["Hf", 0.5, 0.9984, 0.5392], ["Hf", 0.5, 0.5392, 0.9984], ["Pd", 0.5, 0.356, 0.356], ["Pd", 0.0, 0.9591, 0.6768], ["Pd", 0.0, 0.6768, 0.9591], ["Pd", 0.0, 0.6344, 0.2419], ["Pd", 0.0, 0.2419, 0.6344], ["Pd", 0.5, 0.7907, 0.6727], ["Pd", 0.5, 0.6727, 0.7907], ["Pd", 0.5, 0.3153, 0.0027], ["Pd", 0.5, 0.0027, 0.3153], ["P", 0.0, 0.6036, 0.6036], ["P", 0.0, 0.2719, 0.8409], ["P", 0.0, 0.8409, 0.2719], ["P", 0.5, 0.1638, 0.0292], ["P", 0.5, 0.0292, 0.1638], ["P", 0.5, 0.7187, 0.431], ["P", 0.5, 0.431, 0.7187]]}, "notes_on_the_results": {"doubts": ["In HSE06 the program warned of a possible lower state, with a gap or unpaired spins, though true metals can get that warning too. None was searched for.", "In r²SCAN its bands' parts of the mean Hall coefficient for equal paths nearly cancel, so unequal scattering could change even its sign.", "In r²SCAN its ρλ differs 2.2-fold between directions, so a polycrystal's Hall coefficient can lie far from this mean."]}, "run_times": ["relaxation of the crystal in our DFT code, with no result as it ran out of memory: 1,498 s on 32 vCPUs (AMD EPYC 9755).", "r²SCAN relaxation of the crystal, with a search for lower electronic states, in our DFT code (21 atoms): 121 s on one H100.", "r²SCAN Fermi sheets at 295 K, with their orbits in a magnetic field, in our DFT code (21 atoms): 395 s on 16 vCPUs (AMD EPYC 9755).", "r²SCAN Fermi sheets at 0 K, with their orbits in a magnetic field, in our DFT code, 2 runs (21 atoms): 163 to 334 s each on 16 vCPUs (AMD EPYC).", "PBEsol Fermi sheets at 295 K, with their orbits in a magnetic field, in our DFT code (21 atoms): 294 s on 16 vCPUs (Intel Xeon).", "PBEsol Fermi sheets at 0 K, with their orbits in a magnetic field, in our DFT code (21 atoms): 250 s on 16 vCPUs (Intel Xeon).", "LAK Fermi sheets at 295 K, with their orbits in a magnetic field, in our DFT code (21 atoms): 616 s on 16 vCPUs (Intel Xeon).", "LAK Fermi sheets at 0 K, with their orbits in a magnetic field, in our DFT code (21 atoms): 302 s on 16 vCPUs (Intel Xeon).", "HSE06 Fermi sheets at 295 K, with their orbits in a magnetic field, in our DFT code (21 atoms): 635 s on 16 vCPUs (AMD EPYC).", "HSE06 Fermi sheets at 0 K, with their orbits in a magnetic field, in our DFT code (21 atoms): 1,464 s on 16 vCPUs (Intel Xeon).", "r²SCAN with spin–orbit coupling Fermi sheets at 295 K, with their orbits in a magnetic field, in our DFT code, in which at least one calculation stopped for want of memory, 2 runs: 568 to 707 s each on 16 vCPUs (AMD EPYC, Intel Xeon).", "r²SCAN with spin–orbit coupling Fermi sheets at 295 K, with their orbits in a magnetic field, in our DFT code (21 atoms): 495 s on 32 vCPUs (Intel Xeon).", "r²SCAN with spin–orbit coupling Fermi sheets at 0 K, with their orbits in a magnetic field, in our DFT code, in which at least one calculation stopped for want of memory: 301 s on 16 vCPUs (AMD EPYC 9R45).", "r²SCAN with spin–orbit coupling Fermi sheets at 0 K, with their orbits in a magnetic field, in our DFT code (21 atoms): 487 s on 32 vCPUs (AMD EPYC).", "r²SCAN with spin–orbit coupling Fermi sheets at 295 K, for the sum over their triangles, in our DFT code, in which at least one calculation stopped for want of memory: 594 s on 16 vCPUs (Intel Xeon).", "r²SCAN with spin–orbit coupling Fermi sheets at 295 K, for the sum over their triangles, in our DFT code, in which at least one calculation stopped for want of memory (21 atoms): 1,188 s on 32 vCPUs (Intel Xeon).", "r²SCAN with spin–orbit coupling Fermi sheets at 295 K, for the sum over their triangles, in our DFT code (21 atoms): 1,538 s on 32 vCPUs (AMD EPYC)."]}